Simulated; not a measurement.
{"formula": "SrV4O9", "space_group": "P4/n", "property": "altermagnetism and spin splitting", "method": {"name": "r²SCAN+U (U = 1 eV on V)", "program": "dft", "known_error": "Its classing of a given order agreed with a second analysis for all 137 antiferromagnets in our tests, and r²SCAN overstated the largest splitting by 40% in the one metal that we set against photoemission (Yang et al., arXiv:2405.12575)."}, "notes": ["These values belong to the calculated collinear order, which may well not be the real one, and another order would have others.", "A mean splitting is over a k-mesh with points where symmetry allows no splitting, which in our tests made it typically 5% too low, and can hide most of a small one.", "The remaining notes are on the crystal's structure and ground state.", "r²SCAN+U can choose the wrong magnetic order, or give one to a crystal that really has none.", "A U can give moments to a compound with one d electron that really has none, as it does the metal SrVO₃, and VO₂, whose ions really pair."], "structure": {"origin_choice": 2, "cell": {"a": 8.353, "c": 5.32}, "sites": [["Sr", "2c", 0.25, 0.25, 0.3542], ["V", "8g", 0.0374, 0.6588, 0.1208], ["O", "2a", 0.25, 0.75, 0], ["O", "8g", 0.0069, 0.6736, 0.4181], ["O", "8g", 0.042, 0.1426, 0.031]], "relaxed_in": "r²SCAN+U (U = 1 eV on V)", "starting_structure": "a measured one from the Crystallography Open Database"}, "values": {"is_altermagnet": true, "largest_spin_moment_within_a_sphere_μB": 0.7, "wave_type": "d", "mean_splitting_in_the_top_1_eV_of_filled_states_eV": 0.024, "mean_splitting_in_the_bottom_1_eV_of_empty_states_eV": 0.024, "largest_splitting_in_those_filled_states_eV": 0.067, "is_clearly_below_other_sorts_of_order": false, "best_other_order_less_best_altermagnet_meV_per_magnetic_atom": -0.1}, "ground_state": {"method": "r²SCAN+U", "program": "dft", "energy_above_hull_meV_per_atom": 17, "magnetic_order": "antiferromagnetic"}, "notes_on_the_results": {"notes": ["In the calculated order, spins are opposed in 2/3 of the V–V pairs at 3.02 Å and in all at 3.56 Å. The real crystal's pattern can be another.", "It is an altermagnet, of d-wave type. No translation or inversion takes one spin's atoms to the other's, but a fourfold rotation does. So the two spins' bands are split, with a sign that changes across two surfaces through Γ. Of the orders that were searched, the best that isn't an altermagnet lies within 0.5 meV per V of it, which is too close to rank. That compares the best order of each sort on the structure and k-points of the search's rougher runs, and so leaves out what each gains by relaxing. Some planes of its magnetic atoms lie 4.0 Å apart, and with the spins reversed in every other period across those it would be no altermagnet. With no atom moved, that order lies within 0.5 meV per V of it, which is too close to rank. The energy that is given for the best other order counts that one too.", "The splittings leave out spin–orbit coupling, and are between each band and the same band of the other spin at its k-point. The largest splitting found in the top 1 eV of the filled states is 0.067 eV, between −0.23 and −0.16 eV from the valence top, at a point near k = (0.33, 0, 0.5). Bands are paired in order of energy, which understates a splitting where they cross. Here k is in the reciprocal axes of the conventional cell."]}, "run_times": {"this_property": ["r²SCAN+U single point, 2 runs (spin-polarised): 16 s (28 atoms, 32 k-points) and 21 s (56 atoms, 16 k-points) on 16 vCPUs (AMD EPYC)."]}}